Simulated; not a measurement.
{"formula": "Zn3InGaO6", "space_group": "R3m", "property": "point defect", "of": {"defect": "O vacancy", "site": ["O", "3a", 0, 0, 0.3481]}, "method": {"name": "DD-RSH-CAM supercell at one k-point, with the atoms held where r²SCAN left them after a search in PBEsol, and corrected for its size", "program": "VASP 6.6.1, with our DFT code for the band gap and the permittivities, and pydefect 0.10.1 for the correction", "known_error": "Seven anion vacancies' levels were 0.2 eV from measured ones on average."}, "notes": ["In our tests on nine oxides of Zn, Cd or main-group metals, DD-RSH-CAM's gap was always wider than the measured one, by 0.7 eV on average. So this gap may be too wide, and levels may lie nearer one edge or both than is given.", "The remaining notes are on the crystal's structure and ground state.", "The gap of an oxide of Zn, Cd, In or tetravalent Sn in r²SCAN is often half the real one."], "caution": "Some of these results are doubtful; see the notes after them.", "structure": {"cell": {"a": 3.288, "c": 41.393}, "sites": [["Zn", "3a", 0, 0, 0], ["Zn", "3a", 0, 0, 0.1243], ["Zn", "3a", 0, 0, 0.5197], ["In", "3a", 0, 0, 0.2599], ["Ga", "3a", 0, 0, 0.3955], ["O", "3a", 0, 0, 0.0624], ["O", "3a", 0, 0, 0.1719], ["O", "3a", 0, 0, 0.3481], ["O", "3a", 0, 0, 0.4431], ["O", "3a", 0, 0, 0.5671], ["O", "3a", 0, 0, 0.9528]], "relaxed_in": "r²SCAN", "starting_structure": "a calculated one from the Materials Project"}, "values": {"host_band_gap_eV": 4.21, "stable_charges": null, "transition_levels": [{"charges": "+2/0", "above_valence_band_eV": null, "below_conduction_band_eV": null}]}, "ground_state": {"method": "r²SCAN", "program": "our DFT code", "energy_above_hull_meV_per_atom": 14, "magnetic_order": "none"}, "notes_on_the_results": {"notes": ["Charges from +2 to 0 were calculated, in a supercell of 99 atoms whose images lie 9.9 Å apart. There, at one mean-value k-point, away from Γ, VASP relaxed nine defect structures with PBEsol, and then, with r²SCAN, the best at each charge that the defect held. A relaxation stops, often at its first step in the second functional, once it is predicted to gain under 4 meV more in the first or 8 meV in the second, and that gain is counted. One that runs out of steps may have up to 50 meV left. The size correction (after Kumagai and Oba) uses a static permittivity of 9.6 to 11.5 by axis. Of three sites it is on the one that is lowest at a charge of +2, by 0.65 and 1.86 eV in PBEsol. Its other charges were started only there, and on another site its levels may differ. Of the six sites that O has, only three were calculated.", "VASP then ran DD-RSH-CAM on two of the defect's structures and on the perfect cell, with the atoms held. Those are the states that were stable in r²SCAN or might become so, and the hybrid hasn't tested any other charge. The valence-band top is the perfect cell's highest level, moved by r²SCAN's step from its k-point to the true top, and the gap of 4.2 eV is DD-RSH-CAM's by our DFT code. DD-RSH-CAM's share of exact exchange falls from 100% at short range to 24% at long range, which is the inverse of the crystal's electronic permittivity, and is half way between at 0.3 Å.", "As the Fermi level rises through the gap, the defect's charge seems to go from +2 to 0. (+2/0) isn't settled: at a charge of +1, the search for a trapped electron found only one that has at most a quarter of its orbital on any one atom, and whose depth this method can't give. Whatever that state's energy, the charges +2 and 0 cross 3.56 eV above the valence-band top and 0.65 eV below the conduction-band bottom. The charge of 0 may not be stable at all, since the state at a charge of +1 may lie lower. No negative state was found to be stable in the gap.", "Counting from the valence-band top, the study from r²SCAN's energies, in HSE06's gap of 2.8 eV, has (+2/0) unsettled at 2.39 eV. Not all of that study's levels are settled.", "At a charge of +2, its nearest Ga (at first 1.96 Å away) moves about 0.4 Å outwards, and its 3 nearest Zn (at first 1.99 Å away) move about 0.35 Å outwards. At a charge of 0, its nearest Ga (at first 1.96 Å away) moves about 0.3 Å outwards, and its 3 nearest Zn (at first 1.99 Å away) move about 0.3 Å inwards.", "No run was made at a negative charge, since the search stops where PBEsol shows no level of the defect's own for more electrons, so such a state isn't ruled out."]}, "run_times": {"this_property": ["Our DFT code, r²SCAN DFPT permittivity and Born charges with their ground state (11 atoms, 128 k-points, further k-points of its own for the field's response): 85 s on 4 vCPUs (AMD EPYC 9R45).", "Our DFT code, RPA@r²SCAN dielectric matrix at one q-point with its ground state (11 atoms, 16 k-points, 1,160 empty bands, 150 eV screening cutoff): 30 s on 16 vCPUs (AMD EPYC).", "Our DFT code, DD-RSH-CAM single point (11 atoms, 100 k-points): 48 s on 16 vCPUs (AMD EPYC).", "Our DFT code, DD-RSH-CAM's screened stand-in single point with band energies (11 atoms, 100 k-points, bands at 1 k-point): 71 s on 16 vCPUs (AMD EPYC).", "Our DFT code, r²SCAN single point (11 atoms, 100 k-points): 7 s on 4 vCPUs (Intel Xeon Platinum 8488C).", "Our DFT code, HSE06 single point with band energies (11 atoms, 100 k-points, bands at 1 k-point): 48 s on 16 vCPUs (AMD EPYC).", "Our DFT code, r²SCAN single point with band energies (11 atoms, 169 k-points, bands at 4 k-points): 10 s on 4 vCPUs (AMD EPYC).", "Our DFT code, r²SCAN DFPT Γ-point phonons, permittivity and Born charges with their ground state (11 atoms, 128 k-points, further k-points of its own for the field's response): 62 s on 16 vCPUs (AMD EPYC).", "pydefect, finite-size charge corrections, 12 runs: 2 to 4 s each on 4 vCPUs, summing to 33 s.", "Its runs, timed or not, include those on the perfect crystal, and the semilocal search for the defect's structures."]}}